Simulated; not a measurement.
{"formula": "La2MoO4(SeO3)2", "space_group": "P-1", "property": "band gap under pressure", "method": {"name": "r²SCAN, from cells of slightly less and more volume with the shape and atoms relaxed, at 0 K", "program": "dft", "known_error": "In our tests of r²SCAN on nine mostly stiff crystals without moments, the gap's dE/d ln V was on average 1.0 eV from the measured one and its dE/dP 7 meV per GPa, though a soft crystal's error per GPa can be many times that."}, "notes": ["The remaining notes are on the crystal's structure and ground state.", "In a wide-gap oxide of Ti, V, Nb, Ta, Mo or W, the gap in r²SCAN is typically 0 to 15% below the measured edge of absorption, by our tests."], "structure": {"cell": {"a": 5.432, "b": 7.011, "c": 12.896, "alpha": 85.46, "beta": 83.98, "gamma": 70.07}, "sites": [["La", "2i", 0.0827, 0.3857, 0.3525], ["La", "2i", 0.168, 0.1965, 0.0483], ["Mo", "2i", 0.3606, 0.7784, 0.4423], ["Se", "2i", 0.2631, 0.9273, 0.7774], ["Se", "2i", 0.3944, 0.6035, 0.1323], ["O", "2i", 0.1211, 0.7422, 0.7788], ["O", "2i", 0.147, 0.6283, 0.4681], ["O", "2i", 0.1528, 0.9917, 0.9032], ["O", "2i", 0.1757, 0.0214, 0.3953], ["O", "2i", 0.1818, 0.6636, 0.2387], ["O", "2i", 0.1892, 0.5585, 0.0472], ["O", "2i", 0.3646, 0.3397, 0.6436], ["O", "2i", 0.4167, 0.2141, 0.2043], ["O", "2i", 0.4319, 0.8291, 0.0825], ["O", "2i", 0.4728, 0.7869, 0.5646]], "relaxed_in": "r²SCAN", "starting_structure": "a guess, made by putting other elements into another crystal's structure, and relaxing or resizing it with learned potentials"}, "values": {"gap_slope_with_pressure_meV_per_GPa": -19.4, "gap_slope_with_log_volume_eV": 1.21, "least_direct_gap_slope_with_log_volume_eV": 1.07, "hydrostatic_bulk_modulus_GPa": 62.4}, "ground_state": {"method": "r²SCAN", "program": "dft", "energy_above_hull_meV_per_atom": 0, "band_gap_eV": 3.64, "magnetic_order": "none"}, "notes_on_the_results": {"notes": ["With 2% less and more volume (steps of 0.02 in ln V), and the shape and atoms relaxed, the pressure changes by +1.25 and −1.25 GPa, which is a bulk modulus of 62.4 GPa. Each 1% of volume changes a by 0.25%, b by 0.29% and c by 0.39%, and the angles too.", "The r²SCAN gap changes by −27 meV when squeezed and by +22 meV when stretched, so dE/d ln V is 1.21 eV and dE/dP is −19.4 meV per GPa.", "The least direct gap changes by −23 meV when squeezed and by +19 meV when stretched, so its dE/d ln V is 1.07 eV and its dE/dP is −17.1 meV per GPa."]}, "run_times": {"this_property": ["r²SCAN relaxation in a fixed cell, 11 runs (30 atoms, 105 k-points): from 70 s (4 steps) to 5.8 min (6 steps) on 16 vCPUs, summing to 25 min.", "r²SCAN single point with band energies, 3 runs (30 atoms, 24 k-points): from 20 s (bands at 47 k-points) to 35 s (bands at 71 k-points) on 16 vCPUs (Intel Xeon), summing to 80 s.", "Together these used 7.1 vCPU-hours."]}}